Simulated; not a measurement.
{"formula": "NiAl3", "space_group": "P4_2/n", "property": "Bader charges", "method": {"name": "r²SCAN, with Bader's analysis of the density", "program": "our DFT code", "known_error": "In our tests on over 100 crystals, our DFT code's and VASP's mean charges of an element differed by 0.01 e in the median, and by about 0.3 e at most, in perchlorates, where our DFT code's match a calculation with all the electrons."}, "notes": ["Sites are numbered by element in the order of the structure's list, and are given only where an element's atoms differ by 0.05 e or more.", "A Bader charge is not an oxidation state: in a salt it's usually smaller, and in an alloy it also counts how the atoms share the space.", "Our own script averages the atoms' charges, and gives any maximum of the density on a bond between two like atoms of a non-metal or metalloid to those atoms.", "Electrons between the atoms, as in an electride, count as an atom's unless the density has a maximum there."], "caution": "The crystal's structure or ground state is in some doubt; see the notes after the results.", "structure": {"origin_choice": 2, "cell": {"a": 9.73, "c": 4.784}, "sites": [["Ni", "8g", 0.0378, 0.2073, 0.0301], ["Al", "8g", 0.0252, 0.5766, 0.7321], ["Al", "8g", 0.1127, 0.2175, 0.5352], ["Al", "8g", 0.1407, 0.666, 0.2176]], "relaxed_in": "r²SCAN", "starting_structure": "a calculated one from the Open Quantum Materials Database"}, "values": {"mean_charges_e": {"Ni": -3.82, "Al": 1.27}, "charges_of_unlike_sites_e": {"Al1": 1.28, "Al2": 1.53, "Al3": 1.01}, "mean_basin_volumes_Å3": {"Ni": 27.5, "Al": 9.7}}, "ground_state": {"method": "r²SCAN", "program": "our DFT code", "energy_above_hull_meV_per_atom": 45, "magnetic_order": "none"}, "notes_on_the_results": {"notes": ["The remaining notes are on the crystal's structure and ground state.", "The crystal lies 45 meV per atom above another structure of this formula, one from the Materials Project in space group Pnma."]}, "run_times": {"this_property": ["Our DFT code, r²SCAN single point with Bader charges (32 atoms, 192 k-points): 43 s on 16 vCPUs (AMD EPYC)."]}}